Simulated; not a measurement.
{"formula": "Mg6NiCu", "space_group": "Amm2", "property": "electric field gradients and quadrupole couplings", "method": {"name": "r²SCAN", "program": "dft", "known_error": "In our tests on 74 crystals, 83 quadrupole couplings of various elements lay typically 10% from the measured ones, and within 25% four times in five, though small ones can be far off."}, "notes": ["The gradients are for atoms at rest. Vzz is the tensor's principal value of largest size. A coupling is the size of eQVzz/h, for the isotope's tabulated quadrupole moment Q (Stone, IAEA, INDC(NDS)-0833, 2021). A site's number counts its element's sites in the structure's order."], "caution": "Some of these results are doubtful; see the notes after them.", "structure": {"cell": {"a": 4.447, "b": 6.96, "c": 9.343}, "sites": [["Mg", "2a", 0, 0, 0], ["Mg", "2b", 0.5, 0, 0.2527], ["Mg", "4d", 0, 0.2163, 0.7395], ["Mg", "4e", 0.5, 0.2107, 0.5108], ["Ni", "2a", 0, 0, 0.4566], ["Cu", "2b", 0.5, 0, 0.7917]], "relaxed_in": "r²SCAN", "starting_structure": "a calculated one from the Alexandria database"}, "values": {"sites": {"Mg1": {"Vzz_1e21_V_per_m2": -0.31, "asymmetry": 0.99, "isotope": "25Mg", "quadrupole_coupling_size_MHz": 1.5, "highest_NQR_line_MHz": 0.398}, "Mg2": {"Vzz_1e21_V_per_m2": 0.81, "asymmetry": 0.49, "isotope": "25Mg", "quadrupole_coupling_size_MHz": 3.88, "highest_NQR_line_MHz": 1.12}, "Mg3": {"Vzz_1e21_V_per_m2": 0.19, "asymmetry": 0.45, "isotope": "25Mg", "quadrupole_coupling_size_MHz": 0.931, "highest_NQR_line_MHz": 0.269}, "Mg4": {"Vzz_1e21_V_per_m2": 0.59, "asymmetry": 0.55, "isotope": "25Mg", "quadrupole_coupling_size_MHz": 2.83, "highest_NQR_line_MHz": 0.805}, "Ni": {"Vzz_1e21_V_per_m2": null}, "Cu": {"Vzz_1e21_V_per_m2": -0.85, "asymmetry": 0.24, "Vzz_axis": "along a", "isotope": "63Cu", "quadrupole_coupling_size_MHz": 4.55, "highest_NQR_line_MHz": 2.3}}}, "ground_state": {"method": "r²SCAN", "program": "dft", "energy_above_hull_meV_per_atom": 97, "magnetic_order": "none"}, "notes_on_the_results": {"notes": ["In 10²¹ V/m², Vzz comes out as −0.34 (asymmetry 0.07) at Ni. That isn't given as a value, since it changes much with the k-points.", "By Löwdin's projections, Cu's d orbitals hold 9.87 electrons, and dxy + dx²−y² − (dxz + dyz)/2 − dz² is +0.01, with z along the axis of Vzz. These counts move charge from anions to cations, so they compare only between sites with like neighbours, and to about 0.03 electron. A positive imbalance makes Vzz more positive, but uneven p orbitals, which aren't counted, often outweigh it.", "At Mg1, Mg2, Mg3 and Mg4, a coarser mesh of k-points may change the gradient by up to a quarter, or by 0.04 × 10²¹ V/m² where it is small.", "Where the asymmetry is near 1, Vzz's sign and axis say little."]}, "run_times": {"this_property": ["r²SCAN single point with electric field gradients, 2 runs (8 atoms): 42 s (1,296 k-points) and 44 s (2,592 k-points) on 16 vCPUs (Intel Xeon).", "r²SCAN single point (8 atoms, 588 k-points): 81 s on 4 vCPUs (Intel Xeon).", "Together these used 28 vCPU-minutes."]}}